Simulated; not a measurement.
{"formula": "Zr2V3W", "space_group": "R-3m", "property": "relaxed structure and formation energy", "method": {"name": "r²SCAN", "program": "dft", "known_error": "On magnetic metals in our tests, it missed measured formation enthalpies by 0.08 eV per atom and volumes by 2% on average. Its competing phases and elements may have used any of our builds. Put on one zero, their energies agreed within 0.13 meV per atom in nine of ten, but about one magnetic run in fifty ended in another state."}, "notes": ["A learned potential took the relaxation's first steps, and DFT finished it. No distortion of lower symmetry was looked for, except any that an order of spins or orbitals brings, so the crystal may be unstable against one.", "The values with spin–orbit coupling rest on a further run, with no atom moved and the spins started along c. All the others leave it out.", "The hull is built from a list of measured and predicted phases of these elements, in the same method. Most of those were relaxed by a learned potential and then loosely by DFT, which in a few left the potential's cell as it was.", "In our tests the cohesive energies of 22 transition metals missed by 0.4 eV per atom on average, and a compound carries its elements' errors in proportion.", "The states at the Fermi level are averaged over about 0.1 eV.", "The formation energy is relative to ω-Zr (lower in r²SCAN than its usual form), bcc V and bcc W.", "Our list of phases has no other structure of this formula, so none was compared."], "caution": "Some of these results are doubtful; see the notes after them.", "structure": {"cell": {"a": 5.343, "c": 12.446}, "sites": [["Zr", "6c", 0, 0, 0.3743], ["V", "9d", 0.5, 0, 0.5], ["W", "3a", 0, 0, 0]], "relaxed_in": "r²SCAN", "before_relaxation": {"source": "a calculated one from the Alexandria database", "space_group": "R-3m", "cell": {"a": 5.321, "c": 12.586}, "sites": [["Zr", "6c", 0, 0, 0.3747], ["V", "9d", 0.5, 0, 0.5], ["W", "3a", 0, 0, 0]]}}, "values": {"formation_energy_eV_per_atom": -0.008, "energy_above_hull_meV_per_atom": 33, "cohesive_energy_eV_per_atom": 5.57, "band_gap_eV": 0.0, "states_at_fermi_level_per_eV_per_atom": 1.37, "unenhanced_sommerfeld_coefficient_mJ_per_K2_per_mol_of_atoms": 3.22, "density_g_per_cm3": 8.4, "volume_Å3_per_atom": 17.09, "magnetic_order": "ferrimagnetic", "kind_of_order_is_decided_in_this_method": true, "net_moment_μB_per_formula_unit": 0.36, "formation_energy_with_spin_orbit_eV_per_atom": -0.008, "band_gap_with_spin_orbit_eV": 0.0, "states_at_fermi_level_with_spin_orbit_per_eV_per_atom": 1.31, "dimensions_of_bonding": 3, "is_polar": false, "nearest_neighbours_Å": {"V–W": 2.58, "Zr–V": 3.01}, "neighbours": {"Zr": "9 V (3 at 3.01 and 6 at 3.10 Å), 3 W at 3.13 Å and 4 Zr (1 at 3.13 and 3 at 3.25 Å)", "V": "2 W at 2.58 Å, 4 V at 2.67 Å and 6 Zr (2 at 3.01 and 4 at 3.10 Å) [icosahedron]", "W": "6 V at 2.58 Å and 6 Zr at 3.13 Å [icosahedron]"}, "lowest_mixture_of_other_formulas": [{"formula": "V13W", "space_group": "P2/m", "share_of_atoms": 0.491, "formation_energy_eV_per_atom": -0.022, "structure_is_from": "our own calculations"}, {"formula": "Zr2VW3", "space_group": "R-3m", "share_of_atoms": 0.263, "formation_energy_eV_per_atom": -0.116, "structure_is_from": "our own calculations"}, {"formula": "Zr", "share_of_atoms": 0.246}], "energy_above_that_mixture_meV_per_atom": 33}, "notes_on_the_results": {"notes": ["The relaxed crystal is itself among the listed phases, one from Alexandria.", "DFT often gives a metal weak moments that the real one lacks, so this one's may not be real.", "In its magnetic order, a distortion strains the crystal by up to 0.4%, which is averaged out in the structure that is given."]}, "run_times": {"relaxation_and_ground_state": ["The learned potential PET-OMat, first guess at the structure, which DFT may not use (6 atoms): 11 s on 4 vCPUs (AMD EPYC).", "r²SCAN single point, 9 runs: from 8 s (6 atoms, 108 k-points, spin-polarised) to 27 s (12 atoms, 200 k-points, spin-polarised, light settings) on 4 vCPUs (AMD EPYC), summing to 2.0 min.", "r²SCAN single point, 2 runs (spin-polarised): 15 s (6 atoms, 810 k-points) and 24 s (12 atoms, 200 k-points, light settings) on 16 vCPUs (AMD EPYC).", "r²SCAN relaxation, 5 runs (6 atoms, 7×7×7 k-mesh, spin-polarised): from 11 s (5 steps) to 17 s (6 steps) on 16 vCPUs (AMD EPYC), summing to 65 s.", "r²SCAN single point, 2 runs (12 atoms, spin-polarised, light settings): 52 s (200 k-points) and 89 s (216 k-points) on 16 vCPUs (AMD EPYC).", "r²SCAN single point with band energies (6 atoms, 810 k-points, bands at 531 k-points, spin-polarised): 23 s on 16 vCPUs (AMD EPYC).", "r²SCAN single point with density of states (6 atoms, 6×6×6 k-mesh, 12×12×12 k-mesh for the density of states, spin-polarised): 8 s on 16 vCPUs (AMD EPYC).", "r²SCAN+SOC single point with density of states (6 atoms, 6×6×6 k-mesh, 12×12×12 k-mesh for the density of states): 44 s on 16 vCPUs (AMD EPYC).", "Together these used 94 vCPU-minutes."]}}